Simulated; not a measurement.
{"formula": "IrAs3", "space_group": "Im-3", "property": "the elastic constants, and the bulk, shear and Young's moduli", "method": {"name": "small strains, starting from the crystal as relaxed in r²SCAN", "program": "VASP 6.6.1", "run_in": "r²SCAN", "as_run": ["VASP strained the relaxed crystal, in r²SCAN."], "in_general": "The cell is strained slightly along each independent direction, its atoms are relaxed, and the elastic constants are read from the stresses, in the ground state's own method and magnetic order. The moduli are Hill's means for a dense polycrystal at 0 K. They say how a perfect crystal gives at first, and nothing of when it yields or breaks. Our DFT code, VASP or ABINIT gives the forces and stresses, and our own scripts fit the constants to them. Outside our DFT code they also relax the atoms, and they correct VASP's stress for its cutoff."}, "notes": ["VASP strained the relaxed crystal, in r²SCAN."], "values": {"bulk_modulus_in_GPa": 144, "shear_modulus_in_GPa": 97, "Young's_modulus_in_GPa": 237}, "structure": {"cell": {"a": 8.516}, "sites": [["Ir", "8c", 0.25, 0.25, 0.25], ["As", "24g", 0, 0.1452, 0.3478]], "relaxed_in": "r²SCAN", "starting_structure": "a measured one from the Crystallography Open Database"}, "notes_on_the_results": {"notes": ["Elastic constants in GPa (atoms relaxed under strains of about 1%): C₁₁ = 285, C₁₂ = 73.2, C₄₄ = 91.4.", "A polycrystal, by Hill's mean: bulk modulus 144 GPa, shear modulus 96.9 GPa, Young's modulus 237 GPa, Poisson's ratio 0.22."]}, "run_times": {"this_calculation": ["The learned potential PET-OMat, finite-difference Hessian to precondition DFT's relaxation, 2 runs (16 atoms): 11 to 12 s each on 4 vCPUs (AMD EPYC).", "VASP, r²SCAN relaxation in a fixed cell for the elastic constants, 2 runs (16 atoms, 8×8×8 k-mesh, 3 steps): 29 to 53 min each on 32 vCPUs (AMD EPYC).", "Together these used 44 vCPU-hours."]}}